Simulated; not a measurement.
{"property": "adsorption energy", "adsorbate": "InCl3", "adsorbate_name": "indium trichloride", "adsorbate_formula": "Cl3In", "surface": "bare C54-TiSi₂(001)", "series": ["Adsorption of the compounds MCl3 on bare C54-TiSi₂(001), changing the central atom M", "Adsorption of InCl3 on bare silicides and aluminides, changing the compound"], "definition": "The energy of the slab with one adsorbate, less those of the relaxed clean slab and the free adsorbate, so that a negative one means binding. It has no zero-point, thermal or spin–orbit term.", "method": "Plane-wave PAW DFT, with a dipole correction and Gaussian smearing of 0.2 eV, extrapolated to none. r²SCAN+rVV10 relaxed the slabs at a cutoff of 570 eV with a shifted 2×2 mesh, and their energies are single points with a Γ-centred 3×3 mesh. rev-vdW-DF2, vdW-DF2 and optB88-vdW each relaxed the lowest structure and its references again, with no search of its own (so a looser form may be lower in it) and with the slab scaled to its own lattice, at 510 eV (570 for vdW-DF2 and optB88-vdW). The free adsorbate is in a box, at Γ with 0.01 eV of smearing. The DFT code's cutoffs are the middle of a smooth edge, and its single points have its search for lower electronic states. The slab's runs have no spin.", "slab": "The slab was cut from the bulk crystal, with 4 atomic layers. The lowest 2 are held at the bulk's places. Its cell has 32 Ti and 64 Si, and one adsorbate on one side, which is 0.64 per nm².", "search": "The learned potential PET-MAD with D3 and another learned potential proposed poses from 208 starts and 48 further moves. DFT took a few steps in 11 trials, and went on to relax 4. The search was for the whole molecule, and didn't look for its reactions, whose products may lie much lower. Starts were put in contact, so a barrier may lie between the gas and a structure here.", "known_errors": "This sort of face wasn't checked against measurements. On others r²SCAN+rVV10 mostly bound small adsorbates too strongly, with mean errors of 23% for atoms, radicals and CO on bare metals, 31% for other molecules there and 41% on bare conducting compounds. Against the RPA on its own structures, on Cu, Ru, Mo and TiN, r²SCAN+rVV10 bound molecules more strongly by 0.42 eV on average (44%, in 38 cases), and atoms and radicals by 0.45 eV (12%, in 17). rev-vdW-DF2 did so by 21% and 13%. In 70 random cases, two searches that were at least as thorough as this one differed by over 0.05 eV in five (by up to 1.2 eV, or about 50%), and in a sixth only one of them found a minimum with the molecule whole. So a lower structure is missed in a few per cent or more. In 25 cases, 1.3 to 2 times the area moved the energy by 0.02 eV on average (1%), and 0.19 at most. On ten metallic faces two more held layers moved CO's and O's energies by 0.06 eV on average (2%), and by 0.13 at most.", "notes": ["This four-layer slab takes a slight (2×1) distortion, which is calculated and not a measured one.", "The energies count from a single molecule, but its vapour can be largely dimers or larger clusters, from which it would bind less strongly.", "The energies here count from a higher, metastable form."], "doubts": ["Some of these results are doubtful; see the notes after them."], "adsorption_energy_eV": {"r²SCAN+rVV10": -3.77, "rev-vdW-DF2": null, "vdW-DF2": null, "optB88-vdW": null}, "why_null": {"rev-vdW-DF2": "It didn't keep this form in that functional. It is split into ClIn (bonded to the surface's Si and Ti) and 2 × Cl (bonded to the surface's Ti). Within the adsorbate 2 In–Cl bonds opened.", "vdW-DF2": "The slab doesn't keep its form in that functional, where atoms of the clean one moved by up to 1.0 Å.", "optB88-vdW": "It didn't keep this form in that functional. It is split into ClIn (bonded to the surface's Si and Ti) and 2 × Cl (bonded to the surface's Ti). Within the adsorbate 2 In–Cl bonds opened."}, "lower_product_from_another_start": {"about": "So in r²SCAN+rVV10 the whole adsorbate is at best metastable. The barrier to this wasn't calculated and may be high, and other products may lie lower.", "binding": "It is split into In (bonded to the surface's Si) and 3 × Cl (bonded to the surface's Ti). Within the adsorbate 3 In–Cl bonds opened.", "energy_from_the_same_zero_eV": {"r²SCAN+rVV10": -5.07, "rev-vdW-DF2": -5.19, "vdW-DF2": null, "optB88-vdW": -5.33}, "why_null": {"vdW-DF2": "The slab doesn't keep its form in that functional, where atoms of the clean one moved by up to 1.0 Å."}}, "in_r²SCAN+rVV10": {"geometry": {"about": "A bond here is a distance within 0.4 Å of the sum of two covalent radii, or 0.3 Å with H.", "binding": "2 of its Cl are each bonded to 1 Ti of the surface; its In is bonded to 2 Si and 2 Ti of the surface.", "bonds_to_the_surface": {"adsorbate Cl (which had bonds to 1 In) to surface Ti": {"ang": [2.34, 2.34], "bond_index_ICOBI": [0.61, 0.61]}, "adsorbate In (which had bonds to 3 Cl) to surface Si": {"ang": [2.72, 2.72], "bond_index_ICOBI": [0.54, 0.54]}, "adsorbate In (which had bonds to 3 Cl) to surface Ti": {"ang": [3.3, 3.3], "bond_index_ICOBI": [null, null]}}, "height_of_its_lowest_In_over_the_outermost_Si_and_Ti_ang": 2.35, "its_most_changed_bonds_free_and_adsorbed_ang": {"In–Cl": [[2.298, 2.894], [2.298, 2.892], [2.298, 2.34]]}, "angles_free_and_adsorbed_deg": {"at its bonded In": [[120.0, 120.0, 120.0], [88.3, 88.4, 176.7]]}, "largest_move_in_the_slab_but_for_H_ang": {"Si": 0.22}, "shortest_distance_to_its_periodic_images_ang": 7.26}, "parts_of_the_energy_eV": {"straining_the_slab": 0.41, "straining_the_adsorbate": 3.26, "joining_the_two_in_those_shapes": -7.44}, "rVV10's_term_within_the_whole_eV": -0.43, "bader_charges_e": {"net_on_the_adsorbate's_atoms": -1.01, "at_its_closest_bonds_before_and_after": {"adsorbate Cl (which had bonds to 1 In)": [-0.54, -0.67], "surface Si": [-0.58, -0.58], "adsorbate In (which had bonds to 3 Cl)": [1.62, 0.9], "surface Ti": [1.23, 1.39]}}, "dipole_of_the_free_adsorbate_debye": 0.0, "work_function_clean_and_covered_eV": [3.84, 4.84], "d_band_centre_of_the_clean_site_from_the_fermi_level_eV": {"Ti": 0.97}, "vibrations": {"about": "Harmonic and unscaled. The slab is fixed but for atoms bonded to the adsorbate (unless 6.5 or more times as heavy as their partner), so some modes are partly the slab's. The zero-point change is with all of it fixed. The adsorbed list has only modes with over 12% of their kinetic energy on the adsorbate, so it may lack the In–Si and In–Ti stretching against the surface, in which mostly the slab's lighter atom moves. Modes against the surface are rough, and those under 100 cm⁻¹ aren't listed.", "free_per_cm": [392, 392, 344], "adsorbed_per_cm": [354, 342, 339, 158, 158, 136, 125, 116, 101], "change_of_zero_point_energy_on_adsorption_eV": 0.01}, "other_relaxed_structures": [{"binding": "2 of its Cl are each bonded to 1 Ti of the surface; its In is bonded to 2 Si and 2 Ti of the surface.", "closest_bonds": ["adsorbate Cl (which had bonds to 1 In) to surface Ti, 2.35 Å", "adsorbate Cl (which had bonds to 1 In) to surface Ti, 2.35 Å"], "energy_from_the_same_zero_eV": -3.69}, {"binding": "2 of its Cl are each bonded to 1 Ti of the surface; its In is bonded to 1 Si of the surface.", "closest_bonds": ["adsorbate Cl (which had bonds to 1 In) to surface Ti, 2.38 Å", "adsorbate Cl (which had bonds to 1 In) to surface Ti, 2.38 Å"], "energy_from_the_same_zero_eV": -3.66}], "structure": {"about": "In Å, from the slab's nearest atom, with z along the outward normal.", "cell_ang": [[12.547, 0.0, 0.0], [-1.763, 12.492, 0.0], [0.0, 0.0, 27.0]], "adsorbate": ["In 2.32 0.78 2.21", "Cl -0.43 -0.10 2.29", "Cl 2.33 0.76 4.55", "Cl 5.07 1.67 2.30"], "nearest_atoms_of_the_slab": ["Ti 0.00 0.00 0.00", "Ti 4.65 1.57 0.00", "Si 2.84 -0.58 -0.08", "Si 1.81 2.16 -0.08", "Si -2.68 0.76 -0.21", "Si 7.33 0.81 -0.21", "Si -1.67 -2.34 -0.21", "Si 6.31 3.92 -0.21", "Si 0.91 -2.49 -0.17", "Si 3.74 4.06 -0.17", "Si 5.49 -1.17 -0.10", "Si -0.84 2.75 -0.10"]}}, "orbital_levels_from_the_vacuum_eV": {"about": "An empty level within 1.2 eV of the vacuum is left out.", "r²SCAN+rVV10": {"free_adsorbate": {"highest_filled": -8.33, "lowest_empty": -3.54}}}, "notes_on_the_results": {"doubts": ["It counts as whole, but has 2 In–Cl bonds stretched by over 18%, and so has gone part of the way to a reaction."]}, "runs_below": "They are those on the slab with its adsorbate, and any that ran out of memory. The references' had like inputs, and are left out with their warnings. The first steps were stopped after six on purpose, which the DFT code can call a failure.", "run_times": ["relaxations with a learned potential, and not DFT (100 atoms): 23 s on one shared H100.", "search for poses with the learned potential PET-MAD-S 1.6.0 and D3 (100 atoms): 1,343 s on 16 vCPUs (Intel Xeon).", "r²SCAN+rVV10 first steps from several poses in the DFT code, 4 runs (100 atoms): 182 to 884 s each on 8 vCPUs (AMD EPYC, Intel Xeon).", "r²SCAN+rVV10 relaxation, 3 runs (100 atoms): 120 to 319 s each on 8 vCPUs (AMD EPYC, Intel Xeon).", "r²SCAN+rVV10 forces at displaced structures, for vibrations, in the DFT code (100 atoms): 5,904 s on 8 vCPUs (Intel Xeon).", "r²SCAN+rVV10 single point, 4 runs (100 atoms): 172 to 724 s each on 16 vCPUs (AMD EPYC, Intel Xeon).", "rev-vdW-DF2 relaxation, 2 runs (100 atoms): 95 to 530 s each on 8 vCPUs (AMD EPYC, Intel Xeon).", "rev-vdW-DF2 single point, 2 runs (100 atoms): 49 to 95 s each on 16 vCPUs (AMD EPYC, Intel Xeon).", "vdW-DF2 relaxation, 2 runs (100 atoms): 1,161 to 1,432 s each on 8 vCPUs (AMD EPYC, Intel Xeon).", "vdW-DF2 single point, 2 runs (100 atoms): 67 to 211 s each on 16 vCPUs (Intel Xeon).", "optB88-vdW relaxation, 2 runs (100 atoms): 186 to 228 s each on 8 vCPUs (AMD EPYC).", "optB88-vdW single point, 2 runs (100 atoms): 51 to 79 s each on 16 vCPUs (AMD EPYC, Intel Xeon)."]}